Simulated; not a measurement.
{"formula": "Sc2Ni3IrSn4", "space_group": "P-4m2", "property": "relaxed structure and formation energy", "method": {"name": "r²SCAN", "program": "dft", "known_error": "On magnetic metals in our tests, it missed measured formation enthalpies by 0.08 eV per atom and volumes by 2% on average. Its competing phases and elements may have used any of our builds. Put on one zero, their energies agreed within 0.13 meV per atom in nine of ten, but about one magnetic run in fifty ended in another state."}, "notes": ["The values with spin–orbit coupling rest on a further run, with no atom moved and the spins started along c. All the others leave it out.", "The hull is built from a list of measured and predicted phases of these elements, in the same method. Most of those were relaxed by a learned potential and then loosely by DFT, which in a few left the potential's cell as it was.", "In our tests the cohesive energies of 22 transition metals missed by 0.4 eV per atom on average, and a compound carries its elements' errors in proportion.", "The states at the Fermi level are averaged over about 0.1 eV.", "A label such as Ni1 counts that element's sites, in the structure's order.", "The formation energy is relative to hcp Sc (ferromagnetic in r²SCAN, unlike the real metal; the moments lower that metal by about 40 meV per Sc atom), ferromagnetic fcc Ni, fcc Ir and grey Sn.", "Our list of phases has no other structure of this formula, so none was compared.", "r²SCAN puts grey tin, the reference for Sn, about 0.1 eV per atom too far below white tin, the metal (against the real difference in Mehl et al., arXiv:2010.07168). So a metal's formation energy can be about 0.1 eV too high for each Sn atom, as our fit to measured intermetallics also finds, with a wide scatter. That changes its energy above the hull only where elemental Sn is a competing phase."], "caution": "Some of these results are doubtful; see the notes after them.", "structure": {"cell": {"a": 4.21, "c": 10.549}, "sites": [["Sc", "2g", 0, 0.5, 0.2342], ["Ni", "1a", 0, 0, 0], ["Ni", "2g", 0, 0.5, 0.6316], ["Ir", "1b", 0.5, 0.5, 0], ["Sn", "1c", 0.5, 0.5, 0.5], ["Sn", "1d", 0, 0, 0.5], ["Sn", "2g", 0, 0.5, 0.8585]], "relaxed_in": "r²SCAN", "before_relaxation": {"source": "a guess, made by putting other elements into a known structure and scaling its cell", "space_group": "P-4m2", "cell": {"a": 4.163, "c": 10.436}, "sites": [["Sc", "2g", 0, 0.5, 0.2595], ["Ni", "1a", 0, 0, 0], ["Ni", "2g", 0, 0.5, 0.6272], ["Ir", "1b", 0.5, 0.5, 0], ["Sn", "1c", 0.5, 0.5, 0.5], ["Sn", "1d", 0, 0, 0.5], ["Sn", "2g", 0, 0.5, 0.8569]]}}, "values": {"formation_energy_eV_per_atom": -0.335, "energy_above_hull_meV_per_atom": 221, "cohesive_energy_eV_per_atom": 4.55, "band_gap_eV": 0.0, "states_at_fermi_level_per_eV_per_atom": 0.5, "unenhanced_sommerfeld_coefficient_mJ_per_K2_per_mol_of_atoms": 1.18, "density_g_per_cm3": 8.29, "volume_Å3_per_atom": 18.69, "magnetic_order": "ferromagnetic", "kind_of_order_is_decided_in_this_method": false, "net_moment_μB_per_formula_unit": 0.57, "formation_energy_with_spin_orbit_eV_per_atom": -0.331, "band_gap_with_spin_orbit_eV": 0.0, "states_at_fermi_level_with_spin_orbit_per_eV_per_atom": 0.51, "dimensions_of_bonding": 3, "is_polar": false, "nearest_neighbours_Å": {"Ni–Sn": 2.39, "Ir–Sn": 2.58, "Sc–Sn": 3.13}, "neighbours": {"Sc": "8 Sn (4 at 3.13 and 4 at 3.51 Å), 6 Ni (2 at 3.25 and 4 at 3.30 Å) and 2 Ir at 3.25 Å", "Ni1": "4 Sn at 2.58 Å, 4 Ir at 2.98 Å and 4 Sc at 3.25 Å [distorted cuboctahedron]", "Ni2": "5 Sn (1 at 2.39 and 4 at 2.52 Å) and 4 Sc at 3.30 Å", "Ir": "4 Sn at 2.58 Å, 4 Ni at 2.98 Å and 4 Sc at 3.25 Å [distorted cuboctahedron]", "Sn1 and Sn2": "4 Ni at 2.52 Å, 4 Sn at 2.98 Å and 4 Sc at 3.51 Å [distorted cuboctahedron]", "Sn3": "3 Ni (1 at 2.39 and 2 at 2.58 Å), 2 Ir at 2.58 Å and 4 Sc at 3.13 Å"}, "lowest_mixture_of_other_formulas": [{"formula": "Sc3NiIr2Sn3", "space_group": "P-62m", "share_of_atoms": 0.45, "formation_energy_eV_per_atom": -0.829, "structure_is_from": "OQMD"}, {"formula": "NiSn", "space_group": "P6_3/mmc", "share_of_atoms": 0.367, "formation_energy_eV_per_atom": -0.21}, {"formula": "Sc3Ni4Sn3", "space_group": "P3m1", "share_of_atoms": 0.167, "formation_energy_eV_per_atom": -0.634, "structure_is_from": "our own calculations"}, {"formula": "Sn", "share_of_atoms": 0.017}], "energy_above_that_mixture_meV_per_atom": 221}, "notes_on_the_results": {"notes": ["DFT reaches this structure both by itself and after a learned potential has taken the relaxation's first steps. No distortion of lower symmetry was looked for, except any that an order of spins or orbitals brings, so the crystal may be unstable against one.", "The magnetic order is undecided, since the lowest states are too close to rank with confidence. DFT often gives a metal weak moments that the real one lacks, so this one's may not be real."]}, "run_times": {"relaxation_and_ground_state": ["The learned potential PET-OMat, first guess at the structure, which DFT may not use (10 atoms): 9 s on 4 vCPUs (AMD EPYC).", "r²SCAN single point, 7 runs (10 atoms): from 15 s (196 k-points, light settings) to 32 s (256 k-points, spin-polarised, light settings) on 4 vCPUs (AMD EPYC), summing to 2.9 min.", "r²SCAN single point, 7 runs (spin-polarised): from 12 s (20 atoms, 100 k-points, light settings) to 1.7 min (40 atoms, 64 k-points, light settings) on 16 vCPUs (AMD EPYC), summing to 3.8 min.", "r²SCAN relaxation, 4 runs (10 atoms, spin-polarised): from 19 s (196 k-points, 5 steps) to 38 s (486 k-points, 6 steps) on 16 vCPUs (AMD EPYC), summing to 1.8 min.", "r²SCAN single point, 2 runs (20 atoms, spin-polarised, light settings): 70 s (108 k-points) and 93 s (128 k-points) on 16 vCPUs (AMD EPYC).", "r²SCAN single point with band energies (10 atoms, 576 k-points, bands at 126 k-points, spin-polarised): 28 s on 16 vCPUs (AMD EPYC).", "r²SCAN single point with density of states (10 atoms, 147 k-points, 1,176-point k-mesh for the density of states, spin-polarised): 18 s on 16 vCPUs (AMD EPYC).", "r²SCAN+SOC single point with density of states (10 atoms, 147 k-points, 1,176-point k-mesh for the density of states): 50 s on 16 vCPUs (AMD EPYC).", "Together these used 2.8 vCPU-hours."]}}